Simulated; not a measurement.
{"formula": "K2NaCrBr6", "space_group": "P2_1/c", "property": "electric field gradients and quadrupole couplings", "method": {"name": "r²SCAN+U+rVV10 (U = 1 eV on Cr)", "program": "dft", "known_error": "In our tests on 74 crystals, none a known magnet or with a U, 83 quadrupole couplings lay typically 10% from the measured ones, but small ones can be far off, and in four salts with nearly degenerate d orbitals Fe's Mössbauer splittings were mostly 1.6 to 3 times too large."}, "notes": ["The gradients are for atoms at rest. Vzz is the tensor's principal value of largest size. A coupling is the size of eQVzz/h, for the isotope's tabulated quadrupole moment Q (Stone, IAEA, INDC(NDS)-0833, 2021). A site's number counts its element's sites in the structure's order.", "The gradients are those of the magnetic state, whose order, uneven filling of the orbitals or slight distortion can give a site a gradient or an asymmetry that the structure's symmetry forbids. Where it makes a site's atoms differ, the largest is given. An NQR line leaves out the hyperfine field of that order, which would split it.", "The remaining notes are on the crystal's structure and ground state.", "In our tests on five chlorides and bromides, the gap in r²SCAN with a U was up to 1.5 eV too narrow.", "r²SCAN+U+rVV10 can choose the wrong magnetic order, or give one to a crystal that really has none."], "caution": "The crystal's structure or ground state is in some doubt; see the notes after the results.", "values": {"sites": {"K": {"Vzz_1e21_V_per_m2": -0.68, "asymmetry": 0.28, "isotope": "39K", "quadrupole_coupling_size_MHz": 0.994, "highest_NQR_line_MHz": 0.503}, "Na": {"Vzz_1e21_V_per_m2": 0.102, "asymmetry": 0.77, "isotope": "23Na", "quadrupole_coupling_size_MHz": 0.257, "highest_NQR_line_MHz": 0.14}, "Cr": {"Vzz_1e21_V_per_m2": 0.34, "asymmetry": 0.73, "isotope": "53Cr", "quadrupole_coupling_size_MHz": 1.22, "highest_NQR_line_MHz": 0.665}, "Br1": {"Vzz_1e21_V_per_m2": 26.6, "asymmetry": 0.12, "Vzz_axis": "towards a neighbouring Cr", "isotope": "79Br", "quadrupole_coupling_size_MHz": 199, "highest_NQR_line_MHz": 99.7}, "Br2": {"Vzz_1e21_V_per_m2": 26.1, "asymmetry": 0.02, "Vzz_axis": "towards a neighbouring Cr", "isotope": "79Br", "quadrupole_coupling_size_MHz": 195, "highest_NQR_line_MHz": 97.5}, "Br3": {"Vzz_1e21_V_per_m2": 26.8, "asymmetry": 0.08, "Vzz_axis": "towards a neighbouring Cr", "isotope": "79Br", "quadrupole_coupling_size_MHz": 200, "highest_NQR_line_MHz": 100.0}}}, "structure": {"cell": {"a": 7.263, "b": 7.585, "c": 12.786, "beta": 124.81}, "sites": [["K", "4e", 0.2764, 0.0746, 0.7516], ["Na", "2a", 0, 0, 0], ["Cr", "2d", 0.5, 0, 0.5], ["Br", "4e", 0.1827, 0.009, 0.267], ["Br", "4e", 0.2556, 0.6802, 0.0424], ["Br", "4e", 0.3623, 0.2174, 0.0392]], "relaxed_in": "r²SCAN+U+rVV10 (U = 1 eV on Cr)", "starting_structure": "a calculated one from the Alexandria database"}, "ground_state": {"method": "r²SCAN+U+rVV10", "program": "dft", "energy_above_hull_meV_per_atom": 4, "magnetic_order": "ferromagnetic", "kind_of_order_is_decided_in_this_method": false}, "notes_on_the_results": {"notes": ["By Löwdin's projections, Br1's p orbital along the axis of Vzz holds 1.70 electrons, and the two across it 1.94 each on average; Br2's p orbital along the axis of Vzz holds 1.70 electrons, and the two across it 1.94 each on average; Br3's p orbital along the axis of Vzz holds 1.70 electrons, and the two across it 1.94 each on average. These counts move charge from anions to cations, so they compare only between sites with like neighbours, and to about 0.03 electron. In our tests such counts followed large changes of a gradient, but not always those of about 10%.", "The remaining notes are on the crystal's structure and ground state.", "The magnetic order is undecided, since the lowest states are too close to rank with confidence. The spins lie 7.3 Å or more apart and hardly couple, so they would be paramagnetic at all but the lowest temperatures."]}, "run_times": {"this_property": ["r²SCAN+U+rVV10 single point with electric field gradients (20 atoms, 72 k-points, spin-polarised): 40 s on 16 vCPUs (Intel Xeon).", "r²SCAN+U+rVV10 single point (20 atoms, 72 k-points, spin-polarised): 54 s on 16 vCPUs (Intel Xeon).", "Together these used 25 vCPU-minutes."]}}